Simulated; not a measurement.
{"property": "adsorption energy", "adsorbate": "Ni(acac)2", "adsorbate_name": "bis(acetylacetonato)nickel", "adsorbate_formula": "C10H14NiO4", "surface": "bare NiSi(010), in the setting Pnma, whose b is the shortest axis", "series": ["Adsorption of compounds of Ni on bare NiSi(010), in the setting Pnma, whose b is the shortest axis, changing the ligands"], "definition": "The energy of the slab with one adsorbate, less those of the relaxed clean slab and the free adsorbate, so that a negative one means binding. It has no zero-point, thermal or spin–orbit term.", "method": "Plane-wave PAW DFT, with a dipole correction and Gaussian smearing of 0.2 eV, extrapolated to none. r²SCAN+rVV10 relaxed the slabs at a cutoff of 570 eV with a shifted 2×2 mesh. rev-vdW-DF2 and vdW-DF2 each relaxed the lowest structure and its references again, with no search of its own (so a looser form may be lower in it) and with the slab scaled to its own lattice, at 510 eV (570 for vdW-DF2). The free adsorbate is in a box, at Γ with 0.01 eV of smearing, relaxed from a conformer that the learned potential OrbMol chose. The DFT code's cutoffs are the middle of a smooth edge, and its single points have its search for lower electronic states. The slab's runs have no spin, and that with the adsorbate was tested for a magnetic state.", "slab": "The slab was cut from the bulk crystal, with 5 atomic layers. The lowest 2 are held at the bulk's places. Its pattern was then repeated in a wider cell. Its cell has 80 Ni and 80 Si, and one adsorbate on one side, which is 0.44 per nm².", "search": "The learned potential PET-MAD with D3 and another learned potential proposed poses from 240 starts and 64 further moves. DFT took a few steps in 10 trials, and went on to relax 2. The search was for the whole molecule, and didn't look for its reactions, whose products may lie much lower. Starts were put in contact, so a barrier may lie between the gas and a structure here.", "known_errors": "This sort of face wasn't checked against measurements. On others r²SCAN+rVV10 mostly bound small adsorbates too strongly, with mean errors of 23% for atoms, radicals and CO on bare metals, 31% for other molecules there and 41% on bare conducting compounds. Against the RPA on its own structures, on Cu, Ru, Mo and TiN, r²SCAN+rVV10 bound molecules more strongly by 0.42 eV on average (44%, in 38 cases), and atoms and radicals by 0.45 eV (12%, in 17). rev-vdW-DF2 did so by 21% and 13%. In 70 random cases, two searches that were at least as thorough as this one differed by over 0.05 eV in five (by up to 1.2 eV, or about 50%), and in a sixth only one of them found a minimum with the molecule whole. So a lower structure is missed in a few per cent or more. In 25 cases, 1.3 to 2 times the area moved the energy by 0.02 eV on average (1%), and 0.19 at most. On ten metallic faces two more held layers moved CO's and O's energies by 0.06 eV on average (2%), and by 0.13 at most.", "notes": ["This five-layer slab takes a (1×2) distortion of up to 0.5 Å, which is calculated and not a measured one, and an adsorbate can change it.", "The energies here count from a higher, metastable form."], "in_r²SCAN+rVV10": {"geometry": {"about": "A bond here is a distance within 0.4 Å of the sum of two covalent radii, or 0.3 Å with H.", "binding": "2 of its O are each bonded to 1 Si of the surface; 1 of its C is bonded to 1 Si of the surface; 2 of its C are each bonded to 1 Ni of the surface.", "bonds_to_the_surface": {"adsorbate O (which had bonds to 1 C and 1 Ni) to surface Si": {"ang": [1.73, 1.8], "bond_index_ICOBI": [0.61, 0.54]}, "adsorbate C (which had bonds to 2 C and 1 O) to surface Si": {"ang": [1.99], "bond_index_ICOBI": [0.71]}, "adsorbate C (which had bonds to 2 C and 1 H) to surface Ni": {"ang": [2.16], "bond_index_ICOBI": [0.21]}, "adsorbate C (which had bonds to 2 C and 1 O) to surface Ni": {"ang": [2.34], "bond_index_ICOBI": [0.18]}}, "height_of_its_lowest_O_over_the_outermost_Ni_and_Si_ang": 1.53, "its_most_changed_bonds_free_and_adsorbed_ang": {"C–O": [[1.273, 1.454], [1.273, 1.4], [1.273, 1.283], [1.273, 1.281]], "C–C": [[1.395, 1.506], [1.5, 1.512], [1.395, 1.383], [1.5, 1.494]], "Ni–O": [[1.827, 1.928], [1.827, 1.917], [1.827, 1.808], [1.827, 1.81]]}, "largest_move_in_the_slab_but_for_H_ang": {"Ni": 0.28}, "shortest_distance_to_its_periodic_images_ang": 7.1}, "parts_of_the_energy_eV": {"straining_the_slab": 0.51, "straining_the_adsorbate": 3.63, "joining_the_two_in_those_shapes": -7.53}, "rVV10's_term_within_the_whole_eV": -1.07, "bader_charges_e": {"net_on_the_adsorbate's_atoms": -1.66, "at_its_closest_bonds_before_and_after": {"adsorbate O (which had bonds to 1 C and 1 Ni)": [-1.15, -1.33], "surface Si": [0.27, 0.92], "adsorbate C (which had bonds to 2 C and 1 H)": [-0.05, -0.12], "adsorbate C (which had bonds to 2 C and 1 O)": [0.8, -0.07]}}, "dipole_of_the_free_adsorbate_debye": 0.0, "work_function_clean_and_covered_eV": [4.8, 3.92], "d_band_centre_of_the_clean_site_from_the_fermi_level_eV": {"Ni": -1.97}, "other_relaxed_structures": [{"binding": "2 of its O are each bonded to 1 Si of the surface; 1 of its C is bonded to 1 Ni of the surface.", "closest_bonds": ["adsorbate O (which had bonds to 1 C and 1 Ni) to surface Si, 1.71 Å", "adsorbate O (which had bonds to 1 C and 1 Ni) to surface Si, 1.74 Å"], "energy_from_the_same_zero_eV": -2.95}], "structure": {"about": "In Å, from the slab's nearest atom, with z along the outward normal.", "cell_ang": [[15.057, 0.0, 0.0], [-1.294, 15.001, 0.0], [0.0, 0.0, 31.0]], "adsorbate": ["Ni 0.44 1.32 2.26", "C -2.55 -0.84 2.89", "C -2.27 0.13 1.77", "O -0.84 0.10 1.51", "C -2.71 1.54 2.09", "C -1.99 2.72 2.01", "C -2.34 3.91 2.84", "O -0.66 2.73 1.57", "H -3.62 -0.87 3.12", "H -2.00 -0.57 3.80", "H -2.25 -1.85 2.59", "H -3.61 1.59 2.70", "H -1.76 3.87 3.77", "H -3.40 3.92 3.08", "H -2.09 4.84 2.33", "C 3.52 3.62 3.68", "C 2.73 2.40 3.34", "O 1.60 2.61 2.80", "C 3.24 1.13 3.65", "C 2.51 -0.04 3.46", "C 3.08 -1.37 3.82", "O 1.32 -0.09 2.97", "H 4.58 3.46 3.54", "H 3.19 4.46 3.07", "H 3.35 3.88 4.74", "H 4.23 1.06 4.07", "H 2.37 -1.93 4.44", "H 3.22 -1.95 2.90", "H 4.03 -1.28 4.33"], "nearest_atoms_of_the_slab": ["Si 0.00 0.00 0.00", "Si -0.28 3.65 0.07", "Si -3.34 0.03 0.10", "Ni -3.49 2.35 0.25", "Ni -2.40 4.62 -0.19", "Ni 2.23 0.31 0.01", "Si 3.52 3.78 -0.01", "Ni -1.73 0.41 -1.54", "Si 3.53 -3.24 -0.03", "Ni 0.35 1.90 -1.40", "Ni -1.09 -3.45 0.00", "Ni -0.09 5.90 -0.04", "Si -1.96 2.68 -1.46", "Si -3.29 -3.73 0.02", "Ni 1.14 -2.10 -0.14", "Si -4.71 4.34 -0.05", "Si 4.40 -0.62 -0.04", "Si -3.72 6.84 -0.07", "Si -0.72 -1.79 -1.48", "Ni -5.61 0.75 -0.10", "Ni -2.98 -1.85 -1.38", "Ni 5.71 4.11 -0.03"]}}, "as_the_other_functionals_relaxed_it": {"rev-vdW-DF2": {"lattice_longer_by_percent": 0.9, "binding": "2 of its O are each bonded to 1 Si of the surface; 1 of its C is bonded to 1 Si of the surface; 1 of its C is bonded to 1 Ni of the surface.", "bond_from_its_O_to_Si_ang": 1.74}, "vdW-DF2": {"lattice_longer_by_percent": 4.0, "binding": "2 of its O are each bonded to 1 Si of the surface; 1 of its C is bonded to 1 Si of the surface.", "bond_from_its_O_to_Si_ang": 1.74, "clean_slab's_largest_move_from_r²SCAN+rVV10's_scaled_one_ang": 0.5}}, "orbital_levels_from_the_vacuum_eV": {"about": "An empty level within 1.2 eV of the vacuum is left out.", "r²SCAN+rVV10": {"free_adsorbate": {"highest_filled": -4.58, "lowest_empty": -2.31}}}, "runs_below": "They are those on the slab with its adsorbate, and any that ran out of memory. The references' had like inputs, and are left out with their warnings. The first steps were stopped after six on purpose, which the DFT code can call a failure.", "run_times": ["relaxations with a learned potential, and not DFT (189 atoms): 79 s on one shared H100.", "search for poses with the learned potential PET-MAD-S 1.6.0 and D3 (189 atoms): 3,018 s on 16 vCPUs (AMD EPYC).", "r²SCAN+rVV10 first steps from several poses in the DFT code, 3 runs (189 atoms): 1,315 to 3,410 s each on 16 vCPUs (AMD EPYC).", "r²SCAN+rVV10 relaxation, 2 runs (189 atoms): 1,932 to 2,330 s each on 16 vCPUs (AMD EPYC).", "r²SCAN+rVV10 single point (189 atoms): 1,862 s on 32 vCPUs (AMD EPYC).", "r²SCAN+rVV10 single point (189 atoms): 567 s on 16 vCPUs (AMD EPYC).", "rev-vdW-DF2 relaxation (189 atoms): 1,137 s on 16 vCPUs (AMD EPYC).", "rev-vdW-DF2 single point (189 atoms): 190 s on 16 vCPUs (Intel Xeon).", "vdW-DF2 relaxation (189 atoms): 1,889 s on 16 vCPUs (AMD EPYC).", "vdW-DF2 single point (189 atoms): 184 s on 16 vCPUs (AMD EPYC)."]}